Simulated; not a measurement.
{"series": "Binding of L, with a charge of −2, to give Ru(II) with 2 × L, at a net charge of −2", "what_changes": "the ligand L", "about": "These values are gathered from the members' own records, and the series may have further members that aren't given here. A pair of members is compared in the methods that have both. The methods disagree on it if two put it in opposite orders, each by more than any stated margin, and it's otherwise too close to tell if one is within that margin. Signs are counted likewise. A percentage is null where the mean size is within the margin. Agreement between methods doesn't show that they're right.", "quantities": [{"quantity": "log₁₀ K of binding, with 12 outer waters", "methods_and_checks": ["Single points in def2-TZVPD and SMD water, with any CCSD(T) in a local approximation (DLPNO) and near its basis limit, on B3LYP-D4's structures and vibrations of the lowest forms that a learned potential proposed, at 25 °C. Any CCSD(T) has ωB97M-V's outer waters. All methods share their arrangements, which scatter by about 6 kJ/mol a solute, so small differences between members may be chance. Against 553 binding constants that were measured, or follow from measured constants, ωB97M-V's values with 12 outer waters were 2.5 powers of ten off on average (50% of their mean size), with a mean error of +1.8. The other methods' average misses were: PBE0-D3(BJ) 3.3, r²SCAN-D4 2.9, CCSD(T) 2.5 (on 131). Between like-charged cases that differ only in the ion or the ligand, the 2741 changes were off by 67% of their measured mean size, and 92% of the 1754 of a power of ten or more had the right sign. Within one oxidation state, the 2708 changes were off by 67% of their measured mean size, and 92% of the 1736 of a power of ten or more had the right sign. The check of ωB97M-V, whose marks were 2 powers of ten, 50% and 85%, was missed."], "members": [{"member": "malonate, as C₃H₂O₄²⁻", "note": "[Ru(C₃H₂O₄)(H₂O)₄] + C₃H₂O₄²⁻ ⇌ [Ru(C₃H₂O₄)₂(H₂O)₂]²⁻ + 2 H₂O.", "ωB97M-V": 3.1, "PBE0-D3(BJ)": 3.8, "r²SCAN-D4": 4.6}, {"member": "oxalate, as C₂O₄²⁻", "note": "[Ru(C₂O₄)(H₂O)₄] + C₂O₄²⁻ ⇌ [Ru(C₂O₄)₂(H₂O)₂]²⁻ + 2 H₂O.", "ωB97M-V": 4.5, "PBE0-D3(BJ)": 4.2, "r²SCAN-D4": 5.6, "CCSD(T)": 5.5}, {"member": "sulfate, as SO₄²⁻", "note": "[Ru(SO₄)(H₂O)₅] + SO₄²⁻ ⇌ [Ru(SO₄)₂(H₂O)₄]²⁻ + H₂O. Its record lists a doubt.", "ωB97M-V": 3.0, "PBE0-D3(BJ)": 2.5, "r²SCAN-D4": 3.2}], "agreement": {"margin": 0.5, "all methods": {"on_each_member's_sign": {"agree": 3, "disagree": 0}, "on_each_pair's_order": {"agree": 1, "disagree": 0, "too_close_to_tell": 2}}, "PBE0-D3(BJ) against ωB97M-V": {"on_each_member's_sign": {"agree": 3, "disagree": 0}, "on_each_pair's_order": {"agree": 1, "disagree": 0, "too_close_to_tell": 2}, "mean_difference": -0.0333, "mean_absolute_difference_as_percent_of_the_mean_size": 14.2, "mean_absolute_difference_in_changes_between_members_as_percent_of_their_mean_size": 80.0}, "r²SCAN-D4 against ωB97M-V": {"on_each_member's_sign": {"agree": 3, "disagree": 0}, "on_each_pair's_order": {"agree": 2, "disagree": 0, "too_close_to_tell": 1}, "mean_difference": 0.933, "mean_absolute_difference_as_percent_of_the_mean_size": 26.4, "mean_absolute_difference_in_changes_between_members_as_percent_of_their_mean_size": 86.7}}}, {"quantity": "log₁₀ K of binding, with no outer waters", "methods_and_checks": ["Single points in def2-TZVPD and SMD water, with any CCSD(T) in a local approximation (DLPNO) and near its basis limit, on B3LYP-D4's structures and vibrations of the lowest forms that a learned potential proposed, at 25 °C. Each species' form was chosen by ωB97M-V, allowing for outer waters, and so needn't be its lowest without them, or in another method. Against 553 binding constants that were measured, or follow from measured constants, ωB97M-V's values with no outer waters were 9.3 powers of ten off on average (185% of their mean size), with a mean error of +9.3. The other methods' average misses were: PBE0-D3(BJ) 10.0, r²SCAN-D4 10.1, LC-ωPBE-D3(BJ) 10.4, CCSD(T) 9.1 (on 188). Between like-charged cases that differ only in the ion or the ligand, the 2741 changes were off by 121% of their measured mean size, and 93% of the 1754 of a power of ten or more had the right sign. Within one oxidation state, the 2708 changes were off by 120% of their measured mean size, and 93% of the 1736 of a power of ten or more had the right sign. The check of ωB97M-V, whose marks were 2 powers of ten, 50% and 85%, was missed."], "members": [{"member": "malonate, as C₃H₂O₄²⁻", "note": "[Ru(C₃H₂O₄)(H₂O)₄] + C₃H₂O₄²⁻ ⇌ [Ru(C₃H₂O₄)₂(H₂O)₂]²⁻ + 2 H₂O.", "ωB97M-V": 11.2, "PBE0-D3(BJ)": 11.0, "r²SCAN-D4": 13.0, "LC-ωPBE-D3(BJ)": 10.7}, {"member": "oxalate, as C₂O₄²⁻", "note": "[Ru(C₂O₄)(H₂O)₄] + C₂O₄²⁻ ⇌ [Ru(C₂O₄)₂(H₂O)₂]²⁻ + 2 H₂O.", "ωB97M-V": 11.2, "PBE0-D3(BJ)": 11.0, "r²SCAN-D4": 13.2, "LC-ωPBE-D3(BJ)": 10.7, "CCSD(T)": 12.2}, {"member": "sulfate, as SO₄²⁻", "note": "[Ru(SO₄)(H₂O)₅] + SO₄²⁻ ⇌ [Ru(SO₄)₂(H₂O)₄]²⁻ + H₂O. Its record lists a doubt.", "ωB97M-V": 8.0, "PBE0-D3(BJ)": 8.5, "r²SCAN-D4": 9.7, "LC-ωPBE-D3(BJ)": 7.6}], "agreement": {"margin": 0.5, "all methods": {"on_each_member's_sign": {"agree": 3, "disagree": 0}, "on_each_pair's_order": {"agree": 2, "disagree": 0, "too_close_to_tell": 1}}, "PBE0-D3(BJ) against ωB97M-V": {"on_each_member's_sign": {"agree": 3, "disagree": 0}, "on_each_pair's_order": {"agree": 2, "disagree": 0, "too_close_to_tell": 1}, "mean_difference": 0.0333, "mean_absolute_difference_as_percent_of_the_mean_size": 3.0, "mean_absolute_difference_in_changes_between_members_as_percent_of_their_mean_size": 21.9}, "r²SCAN-D4 against ωB97M-V": {"on_each_member's_sign": {"agree": 3, "disagree": 0}, "on_each_pair's_order": {"agree": 2, "disagree": 0, "too_close_to_tell": 1}, "mean_difference": 1.83, "mean_absolute_difference_as_percent_of_the_mean_size": 18.1, "mean_absolute_difference_in_changes_between_members_as_percent_of_their_mean_size": 9.4}, "LC-ωPBE-D3(BJ) against ωB97M-V": {"on_each_member's_sign": {"agree": 3, "disagree": 0}, "on_each_pair's_order": {"agree": 2, "disagree": 0, "too_close_to_tell": 1}, "mean_difference": -0.467, "mean_absolute_difference_as_percent_of_the_mean_size": 4.6, "mean_absolute_difference_in_changes_between_members_as_percent_of_their_mean_size": 3.1}}}, {"quantity": "the product's shortest bond from the centre to that ligand, in Å", "methods_and_checks": ["B3LYP-D4 in C-PCM water, with no outer waters. Each species' form was chosen by ωB97M-V, allowing for outer waters, and so needn't be its lowest without them, or in another method."], "members": [{"member": "malonate, as C₃H₂O₄²⁻", "note": "In [Ru(C₃H₂O₄)₂(H₂O)₂]²⁻.", "B3LYP-D4": 2.085}, {"member": "oxalate, as C₂O₄²⁻", "note": "In [Ru(C₂O₄)₂(H₂O)₂]²⁻.", "B3LYP-D4": 2.085}, {"member": "sulfate, as SO₄²⁻", "note": "In [Ru(SO₄)₂(H₂O)₄]²⁻.", "B3LYP-D4": 2.138}]}]}